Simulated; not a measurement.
{"formula": "KAgIBr6", "space_group": "P1", "property": "magnetic ground state among collinear orders", "method": {"name": "r²SCAN+rVV10", "program": "dft", "known_error": "On insulators without a U in our tests, it told rightly whether a magnet has a net moment or is an antiferromagnet in 124 of 135, missed measured ordered moments by 0.4 μB on average, and gave an order to 9 of 22 that really have none. Its competing phases and elements may have used any of our builds. Put on one zero, their energies agreed within 0.13 meV per atom in nine of ten, but about one magnetic run in fifty ended in another state."}, "notes": ["The moments are spins alone, and a site's is that within a sphere whose radius is about 0.4 of its atom's shortest bond.", "A label such as Br2 counts that element's sites, in the structure's order.", "The values with spin–orbit coupling rest on a further run, with no atom moved and the spins started along c. All the others leave it out."], "caution": "Some of these results are doubtful; see the notes after them.", "structure": {"cell": {"a": 4.287, "b": 6.178, "c": 11.214, "alpha": 81.33, "beta": 86.14, "gamma": 82.12}, "sites": [["K", "1a", 0, 0, 0], ["Ag", "1a", 0.5079, 0.6814, 0.3209], ["I", "1a", 0.3026, 0.4189, 0.6615], ["Br", "1a", 0.0158, 0.5203, 0.8728], ["Br", "1a", 0.1025, 0.796, 0.5081], ["Br", "1a", 0.4427, 0.068, 0.2037], ["Br", "1a", 0.5426, 1.0208, 0.7725], ["Br", "1a", 0.6087, 0.2959, 0.4596], ["Br", "1a", 0.9878, 0.5423, 0.1901]], "relaxed_in": "r²SCAN+rVV10", "starting_structure": "a calculated one from the Alexandria database"}, "values": {"magnetic_order": "antiferromagnetic", "kind_of_order_is_decided_in_this_method": true, "net_moment_μB_per_formula_unit": 0.0, "site_moments_μB": {"Ag": [0.16, -0.16], "Br2": [0.04, -0.04], "Br3": [0.09, -0.09], "Br5": [0.05, -0.05], "Br6": [0.08, -0.08]}, "with_spin_orbit": {"sizes_of_spin_moments_μB": {"Ag": 0.16}}, "without_it_on_the_same_k_points": {"sizes_of_spin_moments_μB": {"Ag": 0.16}}, "list_of_orders": [{"order": "the ground state's order (spins opposed in all of the Ag–Ag pairs at 4.29 Å, none at 6.18 Å and none at 11.21 Å)", "energy_meV_per_magnetic_atom": -11.2}, {"order": "spins opposed in all of the Ag–Ag pairs at 4.29 Å, none at 6.18 Å and all at 11.21 Å", "energy_meV_per_magnetic_atom": -11.2}, {"order": "spins opposed in none of the Ag–Ag pairs at 4.29 Å, all at 6.18 Å and none at 11.21 Å", "energy_meV_per_magnetic_atom": -10.6}, {"order": "spins opposed in none of the Ag–Ag pairs at 4.29 Å, all at 6.18 Å and all at 11.21 Å", "energy_meV_per_magnetic_atom": -9.4}, {"order": "no moments", "energy_meV_per_magnetic_atom": 0}]}, "ground_state": {"method": "r²SCAN+rVV10", "program": "dft", "energy_above_hull_meV_per_atom": 45}, "notes_on_the_results": {"notes": ["By their coarse meshes of k-points, the list's energies can be several meV off.", "The crystal's relaxation moved far from the starting structure.", "Spins are opposed in all of the Ag–Ag pairs at 4.29 Å and in none at 6.18 Å. The spins form alternating (100) layers, 4.2 Å apart.", "This is the lowest state found from 13 collinear starts. The list's distances and energies, per Ag, are from rougher runs with fewer k-points, on the structure relaxed from parallel spins. With the full k-points, and relaxed only where that promised a gain, this state lies 9.9 meV per Ag below the state without moments. Relaxing this order promised next to no gain, so its structure is the one to which the parallel start relaxed.", "In r²SCAN+rVV10, a gap as narrow as this crystal's is often half the real one, or less."]}}